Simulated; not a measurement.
{"subject": "Diffusion of one W adatom on Cu(100) with Ti in a quarter of its top layer", "series": ["Adatoms on Cu(100) with Ti in a quarter of its top layer, in which the adatom changes", "W adatoms on Cu(100), with a solute in a quarter of its top layer, in which the solute changes"], "substrate": "The cell has Cu₇₆Ti₄ and one adatom, in 10.08 × 10.08 Å at 90°, and is 22.6 Å high. It was cut from the fcc crystal (a = 3.564 Å in PBEsol), with close-packed rows along x, and its lowest 32 atoms are held. The added element's arrangement is a chosen model, p(2×2), and wasn't compared with others, such as mixed, clustered or misfitted ones. In PBEsol the slab's moments of over 0.3 μB are all parallel. The clean slab was relaxed in each semilocal method, also from one random shake, which found nothing lower by over 0.02 eV. No other reconstruction was tried, whatever the real face does.", "method": {"PBEsol": "Plane-wave PAW in the DFT code, with a cutoff of 420 eV (the middle of a smooth one), 3 × 3 k-points centred on Γ, Gaussian smearing of 0.15 eV extrapolated to zero, and a dipole correction. Spin is collinear, with a free moment. Each site and saddle is converged to 0.03 eV/Å on DFT's own forces, and each saddle's DFT curvature along its path is negative or nearly zero, unless a doubt says otherwise. Forces had an SCF tolerance of 1e-6 eV an atom, which is looser than the default. Each energy had the default, and the program's search for lower electronic states. In a magnetic slab that search keeps the order of the slab's moments.", "r²SCAN+rVV10": "Converged in the same way at its own lattice constant (-0.1%), with a cutoff of 450 eV. Its points began at PBEsol's, and it had no search of its own for other sites or paths.", "RPBE": "Converged in the same way at its own lattice constant (+3.1%), with a cutoff of 420 eV. PBEsol's points didn't give its barriers, so it had a search of its own, from those paths.", "search": "The learned potential PET-MAD-S v1.6.0, corrected to this case's 36 PBEsol points, proposed the structures. From 9 unlike places it found 2 sites and traced 5 paths between sites, and 4 exchanges with one surface atom, of which DFT followed the lowest if it came within about 0.6 eV of the hops. Every energy here is DFT's, but which sites a saddle joins, and the stability of each point in other directions, rest on that corrected potential.", "left_out": "The energies have no zero-point or thermal part, and no spin–orbit coupling. The cell is neutral, and the surface has no defects but those named."}, "known_errors": ["No measurement on a strained, capped, alloyed or partly covered metal was compared. Against 87 measured barriers on flat faces, mostly of metals, r²SCAN+rVV10's median error is 26% (0.08 eV), more often too high than too low, which misses our mark of 20%. Between cases that share an adatom or a substrate and differ by over 0.1 eV, it has the right order in 169 of 186 pairs, with a mean error of 47% of the mean difference. The measurements have errors too, and those of different laboratories sometimes differ severalfold. On the 67 that all three have, the median errors are 25% in r²SCAN+rVV10, 26% in PBEsol and 19% in RPBE.", "Against 26 measured adsorption energies of metal atoms, nearly all on metals, r²SCAN+rVV10's median error is 26% (0.53 eV; always guessing the measured median gives 15%), and it binds too strongly in 21. That misses our mark of 10%.", "A harder search from other starts, begun on another potential, was made for 24 random cases of this sort. It changed none of 31 barriers by over 0.03 eV, and 2 more had a value in only one of the searches. Rearranged structures are only met by chance, and it met one over 0.1 eV below the usual search's lowest in 1 of those cases. In one its lowest site was 1.6 eV (20%) higher.", "In 15 random cases on flat metals, two more layers with a finer k-mesh and more vacuum changed barriers by a mean of 0.01 eV (2% of their mean size) and at most 0.03 eV, and adsorption energies by a mean of 0.04 eV (1% or less of their mean size) and at most 0.14 eV. In 1 case the larger cell gave no barrier. In one more the two cells' lowest sites were unlike structures, 2.8 eV apart.", "In 11 random cases on flat metals, a wider cell changed barriers by a mean of 0.01 eV (3% of their mean size) and at most 0.07 eV, and adsorption energies by a mean of 0.04 eV (1% of their mean size) and at most 0.11 eV. In one more the two cells' lowest sites were unlike structures, 1.1 eV apart."], "meanings": "An adsorption energy is from the clean slab and the free atom, and is negative where the atom binds. A barrier for hopping is the highest saddle on the lowest route that was found from the adatom's lowest site to a copy of it, less that site's energy. A structure counts as rearranged, and not as a site, if an atom of the slab has left its place, or if the adatom lies over 2 Å below where it would touch the slab from above (by covalent radii).", "doubts": ["Some of these results are doubtful; see the notes after them."], "energies_eV": {"barrier for hopping, in the easiest direction": {"PBEsol": 0.503, "r²SCAN+rVV10": 0.612, "RPBE": 0.503}, "adsorption energy": {"PBEsol": -5.744, "r²SCAN+rVV10": -4.666, "RPBE": -4.396}, "energy after an exchange, from the adatom's lowest site": {"PBEsol": -1.05}}, "not_found": ["PBEsol has no barrier for exchange with a surface atom, as it didn't converge on a saddle at the top of the path.", "The barrier for exchange with a surface atom isn't given in RPBE, as its top has an endless row of the surface halfway slid, which only so small a cell allows."], "agreement_between_methods": ["The barrier for hopping spans 0.109 eV among these 3 methods, or 20% of their mean size.", "The adsorption energy spans 1.348 eV among these 3 methods, or 27% of their mean size.", "They agree on the sign of each energy that more than one of them gives."], "routes_in_PBEsol": {"barrier for hopping, in the easiest direction": "Routes of this height span the whole plane. On the corrected potential one of them has 3 moves, of 2.5, 1.3 and 1.3 Å, and advances by (-5.0, 0.0) Å."}, "sites_and_saddles_in_PBEsol": {"lowest site": {"place": "a fourfold hollow", "nearest_neighbours_A": "1 Ti at 2.22, 2 Cu at 2.41", "height_over_the_clean_slab's_outermost_atom_A": 1.3, "most_displaced_atom_of_the_slab": "Ti, by 0.25 Å", "adatom's_Bader_charge_e": -0.08, "adatom's_Hirshfeld_moment_muB_along_the_top_layer's": -0.04, "change_in_the_work_function_eV": -0.09, "atoms_around_the_adatom_A": "W 0.00 0.00 0.00; Ti 1.37 1.37 -1.09; Cu 1.34 -1.28 -1.54; Cu -1.28 1.34 -1.54; Cu -1.36 -1.36 -1.50; Cu 0.04 0.04 -3.24; Ti 1.25 -3.72 -1.33; Ti -3.72 1.25 -1.33; Cu 0.01 -2.49 -3.32; Cu -2.49 0.01 -3.32; Cu 2.54 0.03 -3.32; Cu 0.03 2.54 -3.32"}, "saddle of the hop": {"energy_over_the_lowest_site_eV": 0.503, "nearest_neighbours_A": "1 Cu at 2.34, 2 Ti at 2.39", "height_over_the_clean_slab's_outermost_atom_A": 1.29, "most_displaced_atom_of_the_slab": "Cu, by 0.73 Å", "adatom's_Bader_charge_e": -0.37, "adatom's_Hirshfeld_moment_muB_along_the_top_layer's": -0.03, "change_in_the_work_function_eV": -0.09, "adatom's_rough_share_of_the_motion_along_the_path": 0.24, "atoms_around_the_adatom_A": "W 0.00 0.00 0.00; Cu 0.00 -0.03 -2.34; Ti 0.00 2.13 -1.07; Ti 0.00 -2.15 -1.04; Cu 2.30 -0.07 -1.36; Cu -2.30 -0.07 -1.36; Cu -2.51 2.44 -1.54; Cu 2.51 2.45 -1.54; Cu 2.50 -2.59 -1.54; Cu -2.50 -2.59 -1.54; Cu 1.38 1.35 -3.45; Cu -1.39 1.35 -3.45; Cu 1.37 -1.45 -3.43; Cu -1.37 -1.45 -3.43"}, "end of the exchange": {"energy_over_the_lowest_site_eV": -1.05, "nearest_neighbours_A": "1 Cu at 2.43, 2 Cu at 2.51, 1 Cu at 2.55, 1 Cu at 2.57, 1 Cu at 2.58, 2 Cu at 2.60, 1 Cu at 2.64", "height_over_the_clean_slab's_outermost_atom_A": -0.2, "most_displaced_atom_of_the_slab": "Cu, by 2.37 Å, with its neighbours 1 W at 2.43, 2 Cu at 2.50, 1 Ti at 2.59 Å", "place": "in the place of the atom that it pushed out", "adatom's_Bader_charge_e": 0.49, "adatom's_Hirshfeld_moment_muB_along_the_top_layer's": -0.16, "change_in_the_work_function_eV": 0.01, "atoms_around_the_adatom_A": "W 0.00 0.00 0.00; Cu -1.21 -1.20 1.73; Cu 2.51 -0.11 -0.11; Cu -0.11 2.51 -0.11; Cu 1.21 1.22 -1.88; Cu 1.18 -1.36 -1.84; Cu -1.36 1.18 -1.84; Cu -0.14 -2.60 -0.04; Cu -2.60 -0.14 -0.04; Cu -1.35 -1.35 -1.82; Ti 2.34 2.34 0.23; Ti 2.34 -2.58 0.24; Ti -2.58 2.35 0.24; Cu -0.09 -0.08 -3.63; Ti -2.69 -2.68 0.21"}, "other site 1": {"energy_over_the_lowest_site_eV": 0.459, "nearest_neighbours_A": "1 Ti at 2.29, 1 Cu at 2.31, 1 Ti at 2.57", "height_over_the_clean_slab's_outermost_atom_A": 1.14, "most_displaced_atom_of_the_slab": "Ti, by 1.14 Å, with its neighbours 1 Cu at 2.38, 1 W at 2.57, 2 Cu at 2.71, 2 Cu at 2.76, 1 Cu at 2.79 Å", "adatom's_Bader_charge_e": -0.29, "adatom's_Hirshfeld_moment_muB_along_the_top_layer's": -0.03, "change_in_the_work_function_eV": -0.05, "atoms_around_the_adatom_A": "W 0.00 0.00 0.00; Ti -2.06 0.00 -1.00; Cu 0.72 0.00 -2.19; Ti 2.49 0.00 -0.61; Cu 1.16 -2.34 -1.21; Cu 1.16 2.34 -1.21; Cu -1.28 -2.41 -1.24; Cu -1.28 2.41 -1.24; Cu -0.46 -1.46 -3.35; Cu -0.46 1.46 -3.35; Cu 2.37 -1.29 -3.19; Cu 2.37 1.29 -3.19"}}, "in_the_other_searches": {"RPBE": {"lowest site": {"place": "a fourfold hollow", "nearest_neighbours_A": "1 Ti at 2.25", "size_of_the_adatom's_moment_muB": 0.17}, "saddle of the easiest hop": {"nearest_neighbours_A": "1 Ti at 2.30, 1 Cu at 2.36, 1 Ti at 2.69", "size_of_the_adatom's_moment_muB": 0.12}}}, "clean_surface": {"work_function_eV": {"PBEsol": 4.12, "r²SCAN+rVV10": 4.0, "RPBE": 3.79}, "top_layer's_d_band_centre_from_the_Fermi_level_eV": {"PBEsol": {"Cu": -2.67, "Ti": 0.42}}, "largest_Hirshfeld_moment_of_an_atom_muB": {"PBEsol": 0.88, "r²SCAN+rVV10": 1.4, "RPBE": 1.29}}, "free_atom": {"moment_muB": {"PBEsol": 6.0, "r²SCAN+rVV10": 6.0, "RPBE": 6.0}, "note": "Each is that method's lowest state, while the real atom has 4 unpaired electrons (by ASE's table)."}, "notes_on_the_results": {"doubts": ["The search met a structure in which the atom has gone beneath the surface, or displaced or reacted with its atoms, and which is 1.12 eV lower in RPBE. So any barriers are those of a metastable adatom, and the barrier to that structure, which wasn't calculated, may be lower.", "In RPBE a path between sites that is lower than the hop leads down into a rearranged structure, on the corrected potential. It wasn't counted as a hop, so the atom may well sink or react before it hops, and no rates are given."]}, "run_times": ["r²SCAN+rVV10 relaxation of a bulk metal in the DFT code (1 atoms): 8 s on 8 vCPUs (AMD EPYC).", "r²SCAN+rVV10 relaxation of a clean slab (80 atoms): 1,816 s on 16 vCPUs (AMD EPYC).", "PBEsol relaxation of a bulk metal in the DFT code (1 atoms): 7 s on 8 vCPUs (AMD EPYC).", "PBEsol relaxation of a clean slab, 2 runs (80 atoms): 55 to 816 s each on 16 vCPUs (AMD EPYC).", "search for sites and paths on the learned potential PET-MAD-S v1.6.0 (81 atoms): 351 s on 8 vCPUs (Intel Xeon).", "PBEsol single points that steer the search in the DFT code, 9 runs (81 atoms): 215 to 788 s each on 16 vCPUs (AMD EPYC, Intel Xeon).", "search for sites and paths on the learned potential PET-MAD-S v1.6.0, corrected to the DFT points so far, 7 runs (81 atoms): 466 to 1,089 s each on 8 vCPUs (AMD EPYC, Intel Xeon).", "PBEsol points that settle a minimum, and its search for lower states, in the DFT code, 3 runs (81 atoms): 430 to 904 s each on 16 vCPUs (AMD EPYC).", "PBEsol points that settle a saddle, and its search for lower states, in the DFT code, 5 runs (81 atoms): 765 to 2,870 s each on 16 vCPUs (AMD EPYC, Intel Xeon).", "PBEsol single point of a clean slab, with the search for lower states, in the DFT code (80 atoms): 856 s on 16 vCPUs (AMD EPYC).", "PBEsol states of a free atom in the DFT code (1 atoms): 13 s on 8 vCPUs (AMD EPYC).", "r²SCAN+rVV10 single point of a clean slab, with the search for lower states, in the DFT code (80 atoms): 2,162 s on 16 vCPUs (AMD EPYC).", "r²SCAN+rVV10 states of a free atom in the DFT code (1 atoms): 31 s on 8 vCPUs (AMD EPYC).", "r²SCAN+rVV10 points that settle a minimum, and its search for lower states, in the DFT code (81 atoms): 1,373 s on 16 vCPUs (AMD EPYC).", "r²SCAN+rVV10 points that settle a saddle, and its search for lower states, in the DFT code, 2 runs (81 atoms): 1,495 to 7,326 s each on 16 vCPUs (Intel Xeon).", "RPBE relaxation of a bulk metal in the DFT code (1 atoms): 6 s on 8 vCPUs (AMD EPYC).", "RPBE relaxation of a clean slab, 2 runs (80 atoms): 72 to 869 s each on 16 vCPUs (AMD EPYC).", "RPBE single point of a clean slab, with the search for lower states, in the DFT code (80 atoms): 989 s on 16 vCPUs (AMD EPYC).", "RPBE states of a free atom in the DFT code (1 atoms): 13 s on 8 vCPUs (AMD EPYC).", "RPBE points that settle a minimum, and its search for lower states, in the DFT code, 3 runs (81 atoms): 696 to 994 s each on 16 vCPUs (AMD EPYC).", "RPBE points that settle a saddle, and its search for lower states, in the DFT code, 4 runs (81 atoms): 831 to 1,402 s each on 16 vCPUs (Intel Xeon).", "RPBE single points that steer the search in the DFT code, 5 runs (81 atoms): 415 to 889 s each on 16 vCPUs (AMD EPYC, AMD EPYC 9755, Intel Xeon)."]}